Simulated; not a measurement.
{"material": "amorphous SiO₂/largely crystalline HfO₂ with an oxide layer of 50% Dy and 50% Ra", "family": "dipole layers between amorphous silica and largely crystalline hafnia", "design": {"dopant": "Dy", "codopant": "Ra", "share": 50}, "added_cations_1e14_per_cm2": {"Dy": 3.63, "Ra": 3.63}, "method": "Learned potentials made this structure. NEP89 quenched the two films, and PET-MAD relaxed them, and then, with every mass set to 25 u, melted the middle of the stack at 5000 K, held it at 3200 K for 4.5 ps, cooled it to 1400 K in 9 ps and then to 100 K, and relaxed it. r²SCAN in our DFT code at 500 eV (PAW, Γ point, dipole correction) then relaxed it for up to 12 steps, towards 0.12 eV/Å. Atoms tagged 0 stayed where the potentials put them, and those tagged 2 moved as one body. The undoped stacks' and crystalline oxides' values were calculated beforehand in our DFT code, with the same PAW files. A threshold shift is the vacuum step of a blank, which is the same stack with a layer of HfO₂, less this stack's. The learned potential is poor for open 4f shells, so it melted Y in place of Dy, and only the DFT relaxation tells the two apart. There Dy is trivalent, with its 4f electrons held in the core, so their levels are left out of the gap.", "check_against_measurements": "This method missed its check: for six elements, differences between mean shifts were 0.32 V off, where 0.25 was allowed and predicting no change gives 0.44. That supports a large change's direction, and not its size. The other quantities are unchecked. Measured with Dy alone, in other stacks: about −0.25 V from a 1 nm cap, of which an unknown share reached the interface (Van Elshocht et al., Journal of Vacuum Science and Technology B 27, 209, 2009). No measured shift was compared for Ra.", "limits": "There is no silicon channel, gate metal or fixed charge, and the layer was put at the interface by hand. The potentials have no explicit long-range electrostatics. PET-MAD's energies favour large dipoles more than r²SCAN's do, so it probably exaggerates differences between layers. The slab's free faces can set its gap. The melt's height is fixed by an assumed volume for each oxide, which the added thickness mostly repeats.", "note": "This is one small glass. Its step scatters from glass to glass by 0.6 to 1.2 V, depending on the layer, so only the mean of many is a prediction. A state's shares are as our DFT code divides it among the atoms, and another division would give other shares.", "caution": "Some of these results are doubtful; see the notes after them.", "zero_of_the_shifts": "The blank only adds HfO₂ to HfO₂, which should shift nothing, yet its vacuum step lies 0.26 ± 0.05 V from that of the stack with no layer, for an unknown cause. So the zero of these shifts is unsure by about that much, and those from the blank were mostly more negative than the measured ones.", "threshold_shift_of_all_cells_V": {"mean": -0.805, "standard_error": 0.084, "cells": 126, "mean_from_the_stack_with_no_layer": -0.534}, "r2SCAN": {"vacuum_step_hafnia_less_silica_eV": -1.297, "slab_gap_eV": 4.146, "highest_filled_state_shares": {"Si": 0.0, "O": 0.94, "Hf": 0.02, "Ra": 0.02, "Dy": 0.01}, "lowest_empty_state_shares": {"Si": 0.0, "O": 0.4, "Hf": 0.59, "Ra": 0.0, "Dy": 0.0}, "threshold_shift_V": -0.304, "largest_force_left_eV_per_angstrom": 0.055, "dopants": {"Dy": {"effective_coordination_number": 5.55, "oxygen_bond_angstrom": 2.236, "share_of_its_oxygens_on_Si": 0.32, "share_of_its_oxygens_on_Hf": 0.74}, "Ra": {"effective_coordination_number": 5.33, "oxygen_bond_angstrom": 2.777, "share_of_its_oxygens_on_Si": 0.39, "share_of_its_oxygens_on_Hf": 0.72}}, "Si_O_Si_bridges": 43, "oxygens_on_one_Si": 10, "O_O_bonds": 0}, "structure_from_the_learned_potentials": {"cell_angstrom": [10.5, 10.5, 30.0], "elements": "Si Si Si Si O Si O O O O O O O O Si O Si O O O O Si Si O Si O Si Si O Si O Si O O Si O O Si Si O Si O O O Si O Si O O O O O O O O Si O O O Si O O O O O O Si O O O Si O O O O Hf Hf Hf O O Hf O Hf O Hf O O Hf O O Hf Hf O O Hf Hf O O Hf Hf O O O O Hf O O Hf O Hf O O Hf O O O O O O O Hf O O O O Hf Hf O O O O O Hf Hf O O O O O O O O Hf Hf O O Ra Ra Dy O O Dy Ra O Dy O O Ra O Dy O O", "tags": "101101010100101010011001100100000010100100011100110111110010110101011110122222222111122111122121111111221112212121212212111211212211122212122222111111111111111111", "positions_angstrom": [[4.663, 10.332, 12.156], [0.029, 0.477, 6.486], [4.069, 2.891, 12.329], [1.263, 0.844, 10.08], [0.359, 4.674, 5.847], [9.126, 2.321, 11.103], [9.82, 3.483, 7.869], [9.754, 2.845, 12.502], [0.684, 6.24, 8.057], [4.027, 9.357, 13.275], [0.181, 1.954, 5.835], [3.672, 9.9, 8.139], [0.073, 7.032, 10.626], [10.15, 7.222, 5.858], [4.446, 4.1, 9.71], [7.643, 7.976, 5.936], [10.395, 5.91, 9.441], [6.54, 6.491, 7.734], [8.519, 3.264, 5.566], [6.135, 10.478, 9.418], [3.208, 7.162, 14.495], [5.299, 6.483, 8.746], [2.772, 0.63, 7.537], [4.662, 3.883, 13.474], [7.204, 0.012, 10.678], [7.267, 3.893, 7.788], [9.726, 9.904, 9.007], [1.846, 4.51, 11.156], [4.418, 3.445, 8.238], [9.18, 8.419, 6.363], [9.658, 9.838, 5.687], [4.358, 3.107, 6.667], [4.987, 6.878, 5.655], [2.139, 1.494, 8.765], [0.691, 7.03, 12.154], [1.559, 10.446, 6.695], [4.468, 6.799, 12.476], [0.732, 6.16, 6.427], [6.57, 6.749, 6.146], [5.151, 7.998, 9.364], [3.713, 6.039, 6.318], [9.44, 8.628, 7.982], [3.912, 6.239, 7.922], [4.787, 3.03, 10.876], [4.743, 9.566, 9.336], [1.454, 5.556, 12.34], [8.556, 4.02, 8.743], [9.779, 0.637, 7.931], [4.408, 1.343, 12.76], [10.138, 7.166, 13.351], [2.232, 6.563, 5.925], [10.352, 1.694, 10.26], [5.53, 5.304, 9.807], [1.949, 8.072, 12.292], [7.888, 1.3, 11.395], [1.91, 3.064, 16.223], [7.074, 5.351, 5.495], [8.817, 5.601, 9.066], [8.351, 3.394, 10.196], [9.993, 3.36, 6.258], [0.536, 4.545, 10.183], [1.824, 0.733, 11.565], [3.708, 4.437, 5.97], [0.706, 9.857, 9.648], [3.584, 1.677, 6.578], [2.433, 3.235, 12.053], [7.146, 3.866, 6.164], [3.051, 4.816, 10.142], [4.0, 9.975, 10.726], [8.535, 9.769, 10.111], [3.388, 7.867, 13.024], [5.812, 2.971, 5.934], [9.107, 8.575, 19.579], [0.678, 6.629, 24.452], [7.681, 6.629, 24.445], [4.181, 0.01, 22.974], [5.93, 2.675, 24.075], [7.68, 0.012, 22.976], [5.93, 4.145, 22.682], [9.433, 6.674, 22.489], [9.43, 2.674, 24.081], [6.379, 6.699, 14.935], [4.342, 9.51, 19.12], [4.427, 8.448, 17.336], [0.452, 9.545, 18.954], [5.932, 6.673, 22.489], [9.431, 4.146, 22.69], [4.753, 5.781, 14.253], [5.788, 0.392, 18.652], [0.65, 5.465, 20.871], [7.656, 9.739, 18.625], [7.681, 5.26, 22.972], [7.676, 3.822, 24.502], [4.5, 5.547, 16.292], [0.681, 5.262, 22.977], [5.832, 7.121, 16.882], [2.411, 5.444, 18.734], [6.234, 8.572, 19.634], [9.33, 1.678, 16.763], [2.401, 1.384, 20.406], [7.629, 2.902, 20.643], [7.675, 5.898, 20.721], [2.427, 1.426, 22.492], [2.429, 9.398, 22.691], [9.353, 1.708, 20.353], [0.848, 2.635, 20.204], [4.264, 5.427, 20.805], [0.678, 0.012, 22.977], [5.932, 1.422, 22.492], [5.789, 6.831, 20.425], [2.427, 6.676, 22.494], [0.578, 0.18, 20.842], [4.18, 5.261, 22.973], [9.519, 5.681, 18.664], [4.182, 6.627, 24.447], [1.158, 4.549, 16.258], [9.43, 9.397, 22.686], [4.181, 3.82, 24.5], [4.265, 0.209, 20.858], [5.931, 9.394, 22.685], [5.926, 1.745, 20.257], [5.954, 5.912, 18.572], [3.89, 7.878, 20.208], [0.68, 1.38, 24.452], [9.247, 2.904, 18.636], [9.599, 6.789, 20.3], [2.43, 2.674, 24.077], [8.174, 3.155, 16.135], [7.679, 9.071, 24.502], [0.677, 9.072, 24.503], [9.469, 0.465, 18.685], [7.653, 0.354, 20.622], [2.432, 6.483, 20.426], [2.429, 7.925, 24.079], [4.181, 9.069, 24.501], [0.681, 3.822, 24.505], [7.456, 8.216, 17.222], [7.681, 1.38, 24.451], [2.44, 10.367, 18.931], [4.18, 1.378, 24.446], [2.43, 4.147, 22.688], [9.43, 1.425, 22.495], [5.931, 7.923, 24.075], [9.429, 7.924, 24.075], [1.017, 7.774, 19.773], [0.824, 2.243, 17.151], [1.967, 7.139, 16.646], [9.454, 4.671, 14.373], [0.585, 4.12, 18.611], [9.95, 0.993, 14.941], [7.781, 0.33, 16.804], [4.259, 4.268, 18.508], [5.7, 1.837, 16.046], [3.32, 2.989, 17.032], [7.698, 4.345, 18.952], [6.278, 10.01, 11.964], [2.107, 2.512, 14.732], [8.875, 9.019, 15.034], [6.044, 2.997, 18.528], [0.894, 1.554, 13.316], [0.232, 9.054, 17.085], [3.95, 2.626, 20.058]]}, "structure_after_r2SCAN": {"cell_angstrom": [10.5, 10.5, 30.0], "elements": "Si Si Si Si O Si O O O O O O O O Si O Si O O O O Si Si O Si O Si Si O Si O Si O O Si O O Si Si O Si O O O Si O Si O O O O O O O O Si O O O Si O O O O O O Si O O O Si O O O O Hf Hf Hf O O Hf O Hf O Hf O O Hf O O Hf Hf O O Hf Hf O O Hf Hf O O O O Hf O O Hf O Hf O O Hf O O O O O O O Hf O O O O Hf Hf O O O O O Hf Hf O O O O O O O O Hf Hf O O Ra Ra Dy O O Dy Ra O Dy O O Ra O Dy O O", "tags": "101101010100101010011001100100000010100100011100110111110010110101011110122222222111122111122121111111221112212121212212111211212211122212122222111111111111111111", "positions_angstrom": [[4.678, 10.226, 12.1], [0.029, 0.477, 6.486], [3.989, 2.74, 12.225], [1.272, 0.82, 10.078], [0.359, 4.674, 5.847], [9.073, 2.33, 11.1], [9.82, 3.483, 7.869], [9.645, 2.93, 12.469], [0.684, 6.24, 8.057], [4.116, 9.218, 13.21], [0.181, 1.954, 5.835], [3.672, 9.9, 8.139], [0.068, 7.019, 10.611], [10.15, 7.222, 5.858], [4.435, 4.092, 9.702], [7.643, 7.976, 5.936], [10.397, 5.901, 9.438], [6.54, 6.491, 7.734], [8.519, 3.264, 5.566], [6.134, 10.49, 9.374], [3.24, 7.084, 14.374], [5.299, 6.483, 8.746], [2.772, 0.63, 7.537], [4.613, 3.681, 13.378], [7.191, 0.002, 10.639], [7.267, 3.893, 7.788], [9.726, 9.904, 9.007], [1.832, 4.477, 11.117], [4.418, 3.445, 8.238], [9.18, 8.419, 6.363], [9.658, 9.838, 5.687], [4.358, 3.107, 6.667], [4.987, 6.878, 5.655], [2.139, 1.494, 8.765], [0.714, 6.996, 12.133], [1.559, 10.446, 6.695], [4.4, 6.666, 12.283], [0.732, 6.16, 6.427], [6.57, 6.749, 6.146], [5.188, 8.0, 9.335], [3.713, 6.039, 6.318], [9.44, 8.628, 7.982], [3.912, 6.239, 7.922], [4.745, 2.948, 10.8], [4.76, 9.554, 9.3], [1.48, 5.529, 12.293], [8.556, 4.02, 8.743], [9.779, 0.637, 7.931], [4.4, 1.224, 12.677], [10.174, 7.147, 13.329], [2.232, 6.563, 5.925], [10.336, 1.64, 10.342], [5.526, 5.291, 9.797], [1.964, 8.051, 12.213], [7.832, 1.3, 11.357], [1.585, 2.772, 15.998], [7.074, 5.351, 5.495], [8.817, 5.601, 9.066], [8.303, 3.358, 10.152], [9.993, 3.36, 6.258], [0.519, 4.521, 10.148], [1.866, 0.67, 11.533], [3.708, 4.437, 5.97], [0.71, 9.846, 9.618], [3.584, 1.677, 6.578], [2.383, 3.16, 11.958], [7.146, 3.866, 6.164], [3.037, 4.797, 10.107], [4.001, 9.907, 10.681], [8.539, 9.764, 10.109], [3.407, 7.769, 12.908], [5.812, 2.971, 5.934], [8.772, 8.428, 19.188], [0.336, 6.48, 24.06], [7.339, 6.48, 24.053], [3.839, -0.139, 22.583], [5.588, 2.525, 23.683], [7.338, -0.137, 22.584], [5.588, 3.996, 22.291], [9.09, 6.524, 22.098], [9.087, 2.525, 23.69], [6.289, 6.421, 14.72], [3.986, 9.349, 18.747], [4.048, 8.232, 17.034], [0.116, 9.412, 18.527], [5.589, 6.524, 22.098], [9.089, 3.996, 22.299], [4.636, 5.586, 14.053], [5.427, 0.232, 18.284], [0.312, 5.326, 20.477], [7.308, 9.602, 18.244], [7.339, 5.111, 22.58], [7.334, 3.673, 24.111], [4.289, 5.289, 16.028], [0.339, 5.113, 22.586], [5.501, 6.96, 16.613], [2.071, 5.344, 18.346], [5.896, 8.425, 19.269], [8.97, 1.523, 16.408], [2.074, 1.244, 20.012], [7.305, 2.738, 20.292], [7.352, 5.738, 20.353], [2.085, 1.276, 22.101], [2.087, 9.249, 22.299], [9.032, 1.548, 19.982], [0.521, 2.496, 19.867], [3.915, 5.292, 20.416], [0.336, -0.137, 22.586], [5.59, 1.273, 22.1], [5.451, 6.701, 20.063], [2.084, 6.527, 22.102], [0.249, 0.036, 20.465], [3.838, 5.112, 22.582], [9.194, 5.53, 18.263], [3.84, 6.478, 24.056], [0.776, 4.222, 15.908], [9.087, 9.247, 22.294], [3.839, 3.67, 24.109], [3.913, 0.054, 20.487], [5.589, 9.245, 22.294], [5.581, 1.589, 19.883], [5.653, 5.764, 18.254], [3.565, 7.751, 19.891], [0.338, 1.23, 24.061], [8.941, 2.755, 18.304], [9.258, 6.644, 19.885], [2.088, 2.525, 23.686], [7.84, 3.043, 15.869], [7.337, 8.922, 24.111], [0.335, 8.923, 24.112], [9.115, 0.313, 18.319], [7.313, 0.19, 20.261], [2.077, 6.377, 20.023], [2.087, 7.775, 23.687], [3.839, 8.92, 24.11], [0.338, 3.673, 24.113], [7.102, 8.081, 16.872], [7.338, 1.23, 24.06], [2.111, 10.235, 18.55], [3.837, 1.228, 24.055], [2.088, 3.998, 22.297], [9.088, 1.276, 22.104], [5.588, 7.774, 23.683], [9.087, 7.774, 23.684], [0.677, 7.642, 19.352], [0.486, 1.94, 16.883], [1.498, 6.883, 16.19], [8.914, 4.76, 14.264], [0.28, 3.96, 18.256], [9.649, 0.839, 14.621], [7.433, 0.2, 16.445], [3.933, 4.159, 18.241], [5.262, 1.75, 15.771], [2.894, 2.82, 16.947], [7.374, 4.164, 18.598], [6.299, 9.922, 11.902], [2.034, 2.157, 14.585], [8.473, 8.901, 14.655], [5.697, 2.854, 18.22], [0.673, 1.46, 13.182], [-0.1, 8.906, 16.694], [3.634, 2.494, 19.787]]}, "notes_on_the_results": {"known_limit": "Where our DFT code holds a lanthanide's 4f shell in the core, it uses pslibrary's PAW files with an added f projector. That projector was set by agreement with VASP, so a repeat in VASP isn't wholly independent. "}, "run_times": ["melt and quench of 2 cells with the learned potential PET-MAD, 64 runs (162 atoms): 3,016 to 5,166 s each on 4 vCPUs (AMD EPYC, Intel Xeon).", "r²SCAN relaxation in our DFT code, 126 runs (162 atoms): 286 to 3,027 s each on 16 vCPUs (AMD EPYC, Intel Xeon).", "HSE06 single point in our DFT code, 4 runs (162 atoms): 567 to 840 s each on 16 vCPUs (AMD EPYC)."]}